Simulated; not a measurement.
{"formula": "BaMg(CO3)2", "space_group": "R-3", "property": "point defect", "of": {"defect": "F on O's site"}, "method": {"name": "HSE06 supercell at one k-point, with the atoms held where r²SCAN left them after a search in PBEsol, and corrected for its size", "program": "VASP 6.6.1, with our DFT code for the band gap and the permittivities, and pydefect 0.10.1 for the correction"}, "notes": ["Charges from +1 to −1 were calculated, in a supercell of 60 atoms whose images lie 9.5 Å apart. There, at one mean-value k-point, away from Γ, VASP relaxed ten defect structures with PBEsol, and then, with r²SCAN, the best at each charge that the defect held. A relaxation stops, often at its first step in the second functional, once it is predicted to gain under 4 meV more in the first or 8 meV in the second, and that gain is counted. One that runs out of steps may have up to 50 meV left. The size correction (after Kumagai and Oba) uses a static permittivity of 9.2 to 12.8 by axis.", "Only the nearest neighbours are listed, so longer bonds may be left out.", "The remaining notes are on the crystal's structure and ground state.", "The gap in r²SCAN is typically 20 to 30% too narrow, by our tests."], "caution": "Some of these results are doubtful; see the notes after them.", "structure": {"cell": {"a": 5.031, "c": 16.669}, "sites": [["Ba", "3a", 0, 0, 0], ["Mg", "3b", 0, 0, 0.5], ["C", "6c", 0, 0, 0.2395], ["O", "18f", 0.0408, 0.4908, 0.9083]], "relaxed_in": "r²SCAN", "starting_structure": "a calculated one from the Alexandria database"}, "values": {"host_band_gap_eV": 6.25, "stable_charges": [1, -1], "further_charges_may_be_stable": true, "transition_levels": [{"charges": "+1/-1", "above_valence_band_eV": 3.43, "below_conduction_band_eV": 2.83}]}, "ground_state": {"method": "r²SCAN", "program": "our DFT code", "energy_above_hull_meV_per_atom": 2, "magnetic_order": "none"}, "notes_on_the_results": {"notes": ["VASP then ran HSE06 on three of the defect's structures and on the perfect cell, with the atoms held. Those are the states that were stable in r²SCAN or might become so, and the hybrid hasn't tested any other charge. The valence-band top is the perfect cell's highest level, moved by r²SCAN's step from its k-point to the true top, and the gap of 6.3 eV is HSE06's by our DFT code.", "As the Fermi level rises through the gap, the defect's charge goes from +1 to −1. (+1/−1) lies 3.43 eV above the valence-band top and 2.83 eV below the conduction-band bottom. It takes more than one electron at once, but there the charge 0 lies 0.02 eV higher, so near that a negative U isn't shown.", "Counting from the valence-band top, the study from r²SCAN's energies, in the same gap, has (+1/0) at 3.21 eV; (0/−1) at 3.42 eV.", "At a charge of +1, it has 1 C at 1.46 Å and 1 Mg at 2.18 Å, where O had 1 C at 1.28 Å and 1 Mg at 2.06 Å. At a charge of −1, it has 1 Mg at 1.93 Å, 2 Ba at 2.58 to 2.72 Å and 1 C at 2.60 Å, where O had 1 C at 1.28 Å and 1 Mg at 2.06 Å, and lies 0.8 Å off the site, and one C atom has moved 0.8 Å away from the defect's site.", "HSE06 often makes so wide a gap too narrow, by a few tenths of an eV or, in the widest, by over 2 eV, so levels may lie further from one edge or both than is given, and one just inside the true gap may be missed.", "Another form of this crystal is 1 meV per atom lower, so this one may be unstable to a distortion that this supercell can't hold."], "on_the_method": {"known_error": "Twenty donors' levels were 0.13 eV from measured ones on average, but the eight deeper than 0.1 eV were 0.3 off and the worst 1.2."}}, "run_times": {"this_property": ["Our DFT code, r²SCAN single point, 2 runs (10 atoms): 4 s (81 k-points) and 7 s (320 k-points) on 4 vCPUs (Intel Xeon).", "Our DFT code, HSE06 single point (10 atoms, 50 k-points): 8 s on 16 vCPUs (AMD EPYC).", "Our DFT code, r²SCAN single point with band energies (10 atoms, 196 k-points, bands at 4 k-points): 7 s on 4 vCPUs (Intel Xeon).", "Our DFT code, r²SCAN DFPT Γ-point phonons, permittivity and Born charges with their ground state (10 atoms, 81 k-points, further k-points of its own for the field's response): 10 s on 16 vCPUs (AMD EPYC).", "pydefect, finite-size charge corrections, 12 runs: 2 to 3 s each on 4 vCPUs, summing to 27 s.", "Its runs, timed or not, include those on the perfect crystal, and the semilocal search for the defect's structures."]}}